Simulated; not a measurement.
{"formula": "BeGeN2", "space_group": "I-42d", "property": "surface energy and band edges", "of": {"face": "(1 0 1)", "terminations": ["N, with Be at 0.47 Å beneath it as cut", "Be, with N at 0.40 Å beneath it as cut"]}, "method": {"name": "r²SCAN on a slab", "program": "dft"}, "notes": ["The cut breaks 15.3 Be–N (1.77 Å) and 5.1 Ge–N (1.86 Å) bonds per nm², for the two new faces together.", "The slab's two sides differ, so its energy and stress are their means, and any pair of numbers is in the order of the terminations.", "The slab is bare and stoichiometric. A learned potential (PET-OMat) chose its cut.", "The remaining notes are on the crystal's structure and ground state.", "The gap in r²SCAN is typically 20 to 30% too narrow, by our tests."], "caution": "Some of these results are doubtful; see the notes after them.", "structure": {"cell": {"a": 4.177, "c": 8.429}, "sites": [["Be", "4a", 0, 0, 0], ["Ge", "4b", 0, 0, 0.5], ["N", "8d", 0.2321, 0.25, 0.125]], "relaxed_in": "r²SCAN", "starting_structure": "a calculated one from the Alexandria database", "slab": {"atoms": 40, "thickness_A": 18.7, "surface_cell": {"a": 4.18, "b": 5.15, "gamma": 113.9}}}, "values": {"mean_surface_energy_J_per_m2": null, "ionisation_energy_eV": null, "electron_affinity_eV": null}, "ground_state": {"method": "r²SCAN", "program": "dft", "energy_above_hull_meV_per_atom": 0, "magnetic_order": "none"}, "notes_on_the_results": {"notes": ["As cut, the slab has an electric field inside, from a polar cut or from charge that passes between its sides, and it wasn't relaxed. Another termination of this face needn't have one. Such a field tilts a slab's levels, and makes its energy depend on its thickness. So its figures are unreliable, and none is given as a value."], "on_the_method": {"known_error": "None applies, since it gives no value."}}, "run_times": {"this_property": ["The learned potential PET-OMat, first guess at the structure, which DFT may not use (8 atoms): 7 s on 4 vCPUs (Intel Xeon).", "The learned potential PET-OMat, screening and relaxations of candidate slabs, 4 runs (at most 128 atoms): from 34 s (1 face) to 4.2 min (13 faces) on 16 vCPUs, summing to 7.7 min.", "r²SCAN relaxation in a fixed cell, 5 runs (cell with vacuum): from 9 s (32 atoms, 16 k-points, 5 steps) to 66 s (80 atoms, 36 k-points, 5 steps) on 16 vCPUs, summing to 2.8 min.", "r²SCAN single point, 10 runs: from 4 s (8 atoms, 144 k-points) to 58 s (8 atoms, 2,970 k-points) on 4 vCPUs, summing to 4.2 min.", "r²SCAN single point, 14 runs: from 9 s (48 atoms, 16 k-points, cell with vacuum) to 2.6 min (80 atoms, 78 k-points, cell with vacuum) on 16 vCPUs, summing to 12 min.", "r²SCAN single point with band energies, 2 runs (cell with vacuum): 24 s (48 atoms, 16 k-points, bands at 38 k-points) and 99 s (80 atoms, 78 k-points, bands at 21 k-points) on 16 vCPUs (AMD EPYC).", "r²SCAN single point with band energies, 2 runs (8 atoms, bands at 1 k-point): 3 s (75 k-points) and 9 s (5×5×5 k-mesh) on 4 vCPUs.", "HSE06 single point with band energies (8 atoms, 75 k-points, bands at 1 k-point): 7 s on 16 vCPUs (AMD EPYC).", "HSE06 single point, 2 runs (cell with vacuum): 21 s (32 atoms, 9 k-points) and 76 s (48 atoms, 15 k-points) on 16 vCPUs (AMD EPYC).", "Together these used 7.3 vCPU-hours.", "These runs were for 6 cuts of its faces together."]}}